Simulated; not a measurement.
{"formula": "Mg6PtAg", "space_group": "R-3m", "property": "relaxed structure and formation energy", "method": {"name": "r²SCAN", "program": "dft", "known_error": "On alloys and other crystals with few anions or none in our tests, it missed measured formation enthalpies by 0.05 eV per atom and volumes by 1.5% on average. Its competing phases and elements may have used any of our builds. Put on one zero, their energies agreed within 0.13 meV per atom in nine of ten, but about one magnetic run in fifty ended in another state."}, "notes": ["A learned potential took the relaxation's first steps, and DFT finished it. No distortion of lower symmetry was looked for, except any that an order of spins or orbitals brings, so the crystal may be unstable against one.", "The values with spin–orbit coupling rest on a further run, with no atom moved. All the others leave it out.", "The hull is built from a list of measured and predicted phases of these elements, in the same method. Most of those were relaxed by a learned potential and then loosely by DFT, which in a few left the potential's cell as it was.", "In our tests the cohesive energies of 22 transition metals missed by 0.4 eV per atom on average, and a compound carries its elements' errors in proportion.", "The states at the Fermi level are averaged over about 0.1 eV.", "A label such as Mg1 counts that element's sites, in the structure's order.", "The formation energy is relative to hcp Mg, fcc Pt and fcc Ag.", "Our list of phases has no other structure of this formula, so none was compared."], "structure": {"cell": {"a": 4.696, "c": 23.092}, "sites": [["Mg", "6c", 0, 0, 0.1221], ["Mg", "6c", 0, 0, 0.2513], ["Mg", "6c", 0, 0, 0.3723], ["Pt", "3a", 0, 0, 0], ["Ag", "3b", 0, 0, 0.5]], "relaxed_in": "r²SCAN", "before_relaxation": {"source": "a calculated one from the Alexandria database", "space_group": "R-3m", "cell": {"a": 4.722, "c": 23.317}, "sites": [["Mg", "6c", 0, 0, 0.1222], ["Mg", "6c", 0, 0, 0.2514], ["Mg", "6c", 0, 0, 0.3719], ["Pt", "3a", 0, 0, 0], ["Ag", "3b", 0, 0, 0.5]]}}, "values": {"formation_energy_eV_per_atom": -0.305, "energy_above_hull_meV_per_atom": 70, "cohesive_energy_eV_per_atom": 2.66, "band_gap_eV": 0.0, "states_at_fermi_level_per_eV_per_atom": 0.28, "unenhanced_sommerfeld_coefficient_mJ_per_K2_per_mol_of_atoms": 0.66, "density_g_per_cm3": 5.07, "volume_Å3_per_atom": 18.37, "magnetic_order": "none", "formation_energy_with_spin_orbit_eV_per_atom": -0.297, "band_gap_with_spin_orbit_eV": 0.0, "states_at_fermi_level_with_spin_orbit_per_eV_per_atom": 0.28, "dimensions_of_bonding": 3, "is_polar": false, "nearest_neighbours_Å": {"Mg–Mg": 2.8, "Mg–Pt": 2.82, "Mg–Ag": 2.9}, "neighbours": {"Mg1": "1 Pt at 2.82 Å, 10 Mg at 2.86 to 3.40 Å and 3 Ag at 2.90 Å", "Mg2": "8 Mg at 2.80 to 2.98 Å, 3 Pt at 3.31 Å and 3 Ag at 3.34 Å", "Mg3": "10 Mg (4 at 2.80 to 2.89 and 6 at 3.25 to 3.32 Å), 3 Pt at 2.86 Å and 1 Ag at 2.95 Å", "Pt": "14 Mg (2 at 2.82, 6 at 2.86 and 6 at 3.31 Å)", "Ag": "14 Mg (6 at 2.90, 2 at 2.95 and 6 at 3.34 Å)"}, "lowest_mixture_of_other_formulas": [{"formula": "Mg3Pt", "space_group": "P6_3cm", "share_of_atoms": 0.5, "formation_energy_eV_per_atom": -0.62, "structure_is_from": "the Materials Project"}, {"formula": "Mg26Ag7", "space_group": "Fm-3", "share_of_atoms": 0.344, "formation_energy_eV_per_atom": -0.117, "structure_is_from": "the Materials Project"}, {"formula": "Mg2Ag", "space_group": "Fd-3m", "share_of_atoms": 0.156, "formation_energy_eV_per_atom": -0.16, "structure_is_from": "Alexandria"}], "energy_above_that_mixture_meV_per_atom": 70}, "notes_on_the_results": {"notes": ["No moments survive from a start with parallel spins."]}, "run_times": {"relaxation_and_ground_state": ["The learned potential PET-MAD, first guess at the structure, which DFT may not use (8 atoms): 10 s on 4 vCPUs (AMD EPYC).", "r²SCAN single point, 4 runs (8 atoms): from 4 s (256 k-points, light settings) to 17 s (784 k-points) on 4 vCPUs (AMD EPYC), summing to 36 s.", "r²SCAN relaxation (8 atoms, 256 k-points, 4 steps): 14 s on 4 vCPUs (AMD EPYC).", "r²SCAN relaxation (8 atoms, 784 k-points, 4 steps): 11 s on 16 vCPUs (AMD EPYC).", "r²SCAN single point with band energies (8 atoms, 338 k-points, bands at 154 k-points): 6 s on 16 vCPUs (AMD EPYC).", "r²SCAN single point with density of states (8 atoms, 108 k-points, 864-point k-mesh for the density of states): 8 s on 4 vCPUs (AMD EPYC).", "r²SCAN+SOC single point with density of states (8 atoms, 108 k-points, 864-point k-mesh for the density of states): 13 s on 16 vCPUs (AMD EPYC).", "Together these used 13 vCPU-minutes."]}}